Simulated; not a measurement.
{"formula": "Mn3ClF5", "space_group": "Cmmm", "property": "phonon spectrum", "method": {"name": "harmonic phonons by finite displacements in r²SCAN+U", "program": "Our DFT code for the forces and phonopy 4.13 for the interpolation, with our own scripts for the force constants and sums", "known_error": "In our tests of r²SCAN, 11 of 136 crystals with a measured structure had an imaginary mode, and in 7 crystals whose lowest mode was at 20i to 73i cm⁻¹, VASP's lay within 9 cm⁻¹ of it."}, "notes": ["The force constants are from frozen waves at 6 distinct wavevectors, on a superlattice that is at least 6 Å across.", "The LO–TO splitting is from Born charges and ε∞ found by perturbation theory in our DFT code with PBEsol+U, on the crystal as relaxed in PBEsol+U, with a U of 3.9 eV on Mn, so the longitudinal modes and the highest frequency are less sure than the rest.", "The optical frequencies at Γ are without the shift of the longitudinal modes.", "The zone's boundary is listed only where a wave doubles the cell.", "The forces are those of its calculated ferrimagnetic order at 0 K.", "The dispersion's lines are in the reciprocal axes of the conventional cell, and run from Γ up to the wave that doubles the primitive cell. A point with * is interpolated, which is least sure for the lowest branches, and can make a real mode imaginary. At ζ = 0 the longitudinal modes have their shift for that direction. On a superlattice under 10 Å across, a low mode with * can be off by half or more, as one was in our test of HfVGe.", "A negative frequency is an imaginary one.", "Wavevectors q are in the reciprocal axes of the conventional cell. After ≡ comes the shortest equivalent one.", "The remaining notes are on the crystal's structure and ground state.", "In our tests on five chlorides and bromides, the gap in r²SCAN with a U was up to 1.5 eV too narrow. We have tested no fluoride, whose gap may be several eV too narrow.", "r²SCAN+U can choose the wrong magnetic order, or give one to a crystal that really has none."], "caution": "Some of these results are doubtful; see the notes after them.", "values": {"has_imaginary_modes": true, "most_imaginary_frequency_cm-1": -32, "most_imaginary_at": "Γ", "highest_frequency_cm-1": 479, "optical_frequencies_at_gamma_cm-1": [-32, 45, 47, 52, 55, 85, 91, 94, 114, 119, 122, 123, 126, 138, 143, 150, 157, 170, 181, 184, 186, 187, 188, 212, 217, 220, 227, 228, 229, 234, 252, 255, 268, 276, 278, 284, 289, 290, 303, 317, 320, 320, 343, 344, 350, 372, 377, 418, 446, 448, 455], "highest_longitudinal_frequency_at_gamma_cm-1": 464, "frequencies_at_zone_boundary_cm-1": {"q = (1, 0, 0) ≡ (0, 1, 0)": [-17, 20, 29, 32, 40, 42, 55, 68, 85, 88, 89, 91, 99, 120, 121, 123, 138, 158, 159, 172, 185, 185, 186, 187, 188, 201, 203, 217, 220, 227, 228, 232, 232, 248, 267, 275, 279, 281, 284, 290, 292, 303, 320, 320, 344, 345, 350, 360, 377, 400, 432, 450, 451, 463], "q = (1, 0, 1/2) ≡ (0, 1, 1/2)": [16, 44, 56, 88, 99, 107, 108, 118, 126, 126, 131, 139, 155, 158, 159, 160, 163, 164, 164, 168, 168, 172, 174, 181, 215, 231, 233, 234, 238, 244, 246, 256, 263, 265, 270, 271, 278, 280, 285, 287, 287, 304, 305, 336, 343, 343, 353, 373, 377, 408, 409, 414, 423, 426], "q = (0, 0, 1/2)": [26, 37, 63, 89, 95, 104, 106, 121, 126, 131, 139, 139, 152, 153, 155, 159, 161, 163, 167, 168, 169, 172, 174, 181, 213, 216, 226, 231, 238, 250, 254, 262, 262, 269, 269, 272, 279, 281, 287, 302, 302, 304, 305, 320, 325, 343, 357, 373, 376, 410, 411, 414, 424, 425], "q = (1/2, 1/2, 0)": [48, 56, 63, 65, 67, 69, 72, 77, 93, 104, 104, 107, 117, 125, 141, 145, 159, 160, 166, 167, 173, 177, 183, 183, 185, 185, 187, 203, 212, 216, 229, 230, 238, 240, 241, 261, 261, 272, 287, 287, 295, 297, 302, 303, 337, 339, 347, 347, 411, 420, 441, 461, 462, 479], "q = (1/2, 1/2, 1/2)": [73, 76, 77, 79, 87, 89, 97, 102, 126, 128, 133, 141, 143, 146, 149, 153, 154, 156, 157, 166, 168, 171, 175, 178, 226, 228, 229, 231, 232, 238, 240, 247, 263, 263, 275, 281, 285, 287, 292, 299, 306, 306, 314, 316, 342, 345, 380, 381, 381, 406, 407, 408, 408, 428]}, "dispersion_cm-1": {"(ζ, 0, 0)": {"ζ = 0": [-32, 0, 0, 0, 45, 47, 55, 75, 85, 91, 94, 114, 119, 122, 123, 126, 138, 143, 150, 170, 176, 184, 186, 187, 188, 193, 212, 217, 220, 227, 228, 229, 234, 252, 255, 268, 276, 278, 284, 289, 290, 303, 317, 320, 343, 344, 350, 354, 372, 418, 446, 448, 455, 464], "ζ = 1/2*": [36, 56, 61, 65, 68, 69, 78, 87, 88, 104, 106, 108, 111, 125, 135, 150, 158, 161, 166, 170, 171, 180, 182, 183, 185, 186, 188, 203, 212, 216, 230, 230, 238, 241, 242, 251, 269, 272, 287, 287, 295, 296, 302, 303, 337, 339, 347, 347, 410, 422, 440, 461, 462, 479], "ζ = 1": [-17, 20, 29, 32, 40, 42, 55, 68, 85, 88, 89, 91, 99, 120, 121, 123, 138, 158, 159, 172, 185, 185, 186, 187, 188, 201, 203, 217, 220, 227, 228, 232, 232, 248, 267, 275, 279, 281, 284, 290, 292, 303, 320, 320, 344, 345, 350, 360, 377, 400, 432, 450, 451, 463]}, "(0, ζ, 0)": {"ζ = 0": [-32, 0, 0, 0, 45, 47, 52, 55, 85, 91, 94, 114, 119, 122, 123, 126, 138, 143, 151, 157, 181, 184, 186, 187, 188, 209, 212, 217, 220, 227, 228, 229, 239, 255, 260, 268, 276, 278, 284, 289, 290, 304, 320, 320, 343, 344, 350, 372, 377, 393, 433, 448, 455, 459], "ζ = 1/2*": [-27, 12, 19, 37, 46, 47, 50, 53, 85, 85, 89, 97, 119, 122, 123, 124, 138, 154, 158, 159, 175, 184, 186, 188, 193, 204, 209, 217, 220, 227, 228, 230, 234, 251, 268, 271, 275, 278, 284, 290, 291, 304, 320, 320, 344, 344, 350, 366, 377, 397, 433, 449, 453, 461], "ζ = 1": [-17, 20, 29, 32, 40, 42, 55, 68, 85, 88, 89, 91, 99, 120, 121, 123, 138, 158, 159, 172, 185, 185, 186, 187, 188, 201, 203, 217, 220, 227, 228, 232, 232, 248, 267, 275, 279, 281, 284, 290, 292, 303, 320, 320, 344, 345, 350, 360, 377, 400, 432, 450, 451, 463]}, "(0, 0, ζ)": {"ζ = 0": [-32, 0, 0, 0, 45, 47, 52, 55, 85, 91, 94, 114, 119, 123, 123, 126, 138, 143, 150, 157, 170, 181, 184, 187, 188, 191, 212, 220, 227, 228, 229, 234, 236, 252, 255, 268, 276, 278, 289, 290, 303, 317, 320, 320, 340, 343, 344, 372, 377, 418, 434, 446, 448, 455], "ζ = 1/4*": [35, 48, 59, 65, 74, 74, 87, 102, 103, 111, 116, 120, 144, 146, 149, 154, 164, 168, 173, 180, 185, 186, 197, 199, 199, 203, 208, 225, 228, 232, 239, 239, 251, 254, 259, 259, 262, 266, 267, 298, 307, 309, 311, 312, 341, 355, 355, 364, 375, 412, 428, 431, 432, 439], "ζ = 1/2": [26, 37, 63, 89, 95, 104, 106, 121, 126, 131, 139, 139, 152, 153, 155, 159, 161, 163, 167, 168, 169, 172, 174, 181, 213, 216, 226, 231, 238, 250, 254, 262, 262, 269, 269, 272, 279, 281, 287, 302, 302, 304, 305, 320, 325, 343, 357, 373, 376, 410, 411, 414, 424, 425]}}, "density_of_states": {"bin_width_cm-1": 25, "percent_of_modes": [0, 3, 5, 7, 6, 7, 9, 8, 6, 9, 9, 5, 5, 4, 3, 2, 4, 4, 1, 0], "percent_imaginary": 0.1}, "mean_frequency_cm-1": null, "zero_point_energy_meV_per_atom": null, "vibrational_entropy_J_per_K_mol_atoms": null, "isochoric_heat_capacity_J_per_K_mol_atoms": null}, "structure": {"cell": {"a": 6.804, "b": 22.372, "c": 3.399}, "sites": [["Mn", "2a", 0, 0, 0], ["Mn", "2c", 0.5, 0, 0.5], ["Mn", "4i", 0, 0.3403, 0], ["Mn", "4j", 0, 0.1891, 0.5], ["Cl", "4i", 0, 0.1075, 0], ["F", "4h", 0.1969, 0, 0.5], ["F", "4i", 0, 0.2433, 0], ["F", "4i", 0, 0.4364, 0], ["F", "8q", 0.19, 0.3259, 0.5]], "relaxed_in": "r²SCAN+U (U = 1.7 eV on Mn)", "starting_structure": "a calculated one from the Alexandria database"}, "ground_state": {"method": "r²SCAN+U", "program": "our DFT code", "energy_above_hull_meV_per_atom": 37, "magnetic_order": "ferrimagnetic"}, "notes_on_the_results": {"notes": ["There are imaginary modes at 2 of the 6 wavevectors that were calculated. The lowest calculated mode is 32i cm⁻¹ at Γ. It has 51% of its kinetic energy on F and 47% on Cl. Cl moves furthest. So the crystal would distort at 0 K, unless zero-point motion prevents it. Heat can make such a structure stable, which harmonic phonons can't show.", "The sums over the modes don't count as values, since they need every mode to be real. With every imaginary mode taken as a real one of the same size, the sums over the zone give a mean frequency of 224 cm⁻¹, a zero-point energy of 41.6 meV per atom, and at 298 K an entropy of 28.1 and a heat capacity of 22.3 J/(K·mol of atoms)."]}, "run_times": {"this_property": ["Our DFT code, r²SCAN+U single point (18 atoms, 96 k-points, spin-polarised): 39 s on 4 vCPUs (Intel Xeon).", "Our DFT code, r²SCAN+U single point, 83 runs (spin-polarised): from 23 s (18 atoms, 96 k-points) to 1.7 min (36 atoms, 48 k-points) on 16 vCPUs (Intel Xeon), summing to 89 min.", "Our DFT code, PBEsol+U single point, 2 runs (18 atoms, spin-polarised): 15 s (40 k-points) and 32 s (144 k-points) on 4 vCPUs (Intel Xeon).", "Our DFT code, PBEsol+U relaxation (18 atoms, 40 k-points, spin-polarised, 5 steps): 10 s on 16 vCPUs (Intel Xeon).", "Our DFT code, PBEsol+U single point with band energies (18 atoms, 144 k-points, bands at 61 k-points, spin-polarised): 14 s on 16 vCPUs (Intel Xeon).", "Our DFT code, PBEsol+U single point with band energies (18 atoms, 144 k-points, bands at 8 k-points, spin-polarised): 42 s on 4 vCPUs (Intel Xeon).", "Our DFT code, PBEsol+U DFPT permittivity and Born charges with their ground state (18 atoms, 40 k-points, further k-points of its own for the field's response, spin-polarised): 59 s on 16 vCPUs (Intel Xeon).", "phonopy, phonon spectrum and thermal properties from given force constants (18 atoms): 6 s on 4 vCPUs (AMD EPYC).", "phonopy, phonon density of states from given force constants (18 atoms): 3 s on 4 vCPUs (AMD EPYC).", "phonopy, phonon dispersion from given force constants (18 atoms): 2 s on 4 vCPUs (AMD EPYC).", "Together these used 24 vCPU-hours."]}}